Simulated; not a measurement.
{"formula": "AcAg(SeO3)2", "space_group": "R-3", "property": "spin–orbit splittings at the band edges", "method": {"name": "r²SCAN with spin–orbit coupling", "program": "dft", "known_error": "In our tests on 11 semiconductors with no atom heavier than tellurium, r²SCAN's split-off energies were typically 5% under the measured ones (in Carrier and Wei, arXiv:cond-mat/0403409), while its gaps are usually too narrow, and its spin splittings have had only one test against measurement (Sakano et al., arXiv:1205.3005)."}, "notes": ["The bands, and so the gap, were made self-consistent with spin–orbit coupling, with no atom moved.", "The crystal has an inversion, which with time reversal keeps every level twofold, so no band's spins are split.", "Coordinates of k are in the reciprocal axes of the conventional cell.", "The remaining notes are on the crystal's structure and ground state.", "r²SCAN puts Cu's and Ag's filled d levels too high, so such a compound's gap is typically 0.8 to 1.5 eV too narrow, and can close."], "values": {"r²SCAN_gap_without_the_coupling_eV": 3.95, "r²SCAN_gap_with_the_coupling_eV": 3.91, "valence_top_at": "near k = (0.37, −0.03, 1)", "conduction_bottom_at": "near k = (0.59, −0.3, 0.96)", "valence_spin_splitting_meV": 0, "valence_spin_splitting_coefficient_α_eV_Å": 0, "conduction_spin_splitting_meV": 0, "conduction_spin_splitting_coefficient_α_eV_Å": 0}, "structure": {"cell": {"a": 5.457, "c": 19.204}, "sites": [["Ag", "3a", 0, 0, 0], ["Ac", "3b", 0, 0, 0.5], ["Se", "6c", 0, 0, 0.2841], ["O", "18f", 0.0161, 0.289, 0.7544]], "relaxed_in": "r²SCAN", "starting_structure": "a calculated one from the Alexandria database"}, "ground_state": {"method": "r²SCAN", "program": "dft", "energy_above_hull_meV_per_atom": 77, "magnetic_order": "none"}, "notes_on_the_results": {"notes": ["Without the coupling, neither edge is a threefold level that lies clear of the other bands, so no split-off energy is given."]}, "run_times": {"this_property": ["r²SCAN+SOC single point with band energies (10 atoms, 81 k-points, with a search for the band edges over many further k-points): 2.7 min on 16 vCPUs (Intel Xeon)."]}}